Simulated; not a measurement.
{"formula": "Ba2Fe2N3", "space_group": "Cmce", "property": "electric field gradients and quadrupole couplings", "method": {"name": "r²SCAN", "program": "dft", "known_error": "In our tests on 74 crystals, none a known magnet or with a U, 83 quadrupole couplings lay typically 10% from the measured ones, but small ones can be far off, and in four salts with nearly degenerate d orbitals Fe's Mössbauer splittings were mostly 1.6 to 3 times too large."}, "notes": ["The gradients are for atoms at rest. Vzz is the tensor's principal value of largest size. A coupling is the size of eQVzz/h, for the isotope's tabulated quadrupole moment Q (Stone, IAEA, INDC(NDS)-0833, 2021). A site's number counts its element's sites in the structure's order.", "The gradients are those of the magnetic state, whose order, uneven filling of the orbitals or slight distortion can give a site a gradient or an asymmetry that the structure's symmetry forbids. Where it makes a site's atoms differ, the largest is given. An NQR line leaves out the hyperfine field of that order, which would split it.", "The remaining notes are on the crystal's structure and ground state.", "r²SCAN can give a metal moments that are too large, or that the real one lacks, and can choose the wrong order.", "r²SCAN puts the magnetic metals Cr, Fe and Co too low in energy beside many of their compounds, so this crystal's energy above the hull may be too high."], "caution": "Some of these results are doubtful; see the notes after them.", "structure": {"cell": {"a": 8.535, "b": 10.407, "c": 5.754}, "sites": [["Ba", "8e", 0.25, 0.1175, 0.25], ["Fe", "8f", 0, 0.1526, 0.8394], ["N", "4a", 0, 0, 0], ["N", "8f", 0, 0.2151, 0.5476]], "relaxed_in": "r²SCAN", "starting_structure": "a calculated one from the Alexandria database"}, "values": {"sites": {"Ba": {"Vzz_1e21_V_per_m2": -20.9, "asymmetry": 0.14, "isotope": "137Ba", "quadrupole_coupling_size_MHz": 119, "highest_NQR_line_MHz": 59.8}, "Fe": {"Vzz_1e21_V_per_m2": -8.14, "asymmetry": 0.71}, "N1": {"Vzz_1e21_V_per_m2": -1.28, "asymmetry": 0.02, "Vzz_axis": "at 13° to its shortest bond (to Fe)", "isotope": "14N", "quadrupole_coupling_size_MHz": 0.634, "highest_NQR_line_MHz": 0.479}, "N2": {"Vzz_1e21_V_per_m2": -1.2, "asymmetry": 0.24, "Vzz_axis": "along c", "isotope": "14N", "quadrupole_coupling_size_MHz": 0.594, "highest_NQR_line_MHz": 0.482}}}, "ground_state": {"method": "r²SCAN", "program": "dft", "energy_above_hull_meV_per_atom": 3, "magnetic_order": "antiferromagnetic"}, "notes_on_the_results": {"notes": ["By Löwdin's projections, N1's p orbital along the axis of Vzz holds 1.43 electrons, and the two across it 1.42 each on average; N2's p orbital along the axis of Vzz holds 1.40 electrons, and the two across it 1.41 each on average. These counts move charge from anions to cations, so they compare only between sites with like neighbours, and to about 0.03 electron. In our tests an imbalance of under 0.2 electron followed the gradient poorly.", "At Ba and Fe, a coarser mesh of k-points may change the gradient by up to a quarter, or by 0.04 × 10²¹ V/m² where it is small.", "The remaining notes are on the crystal's structure and ground state.", "The crystal's relaxation moved far from the starting structure.", "The crystal's relaxation began in space group P2_1/c with 14 atoms in the primitive cell, and ended within 0.03 Å of the higher symmetry of space group Cmce.", "Without a U, r²SCAN may turn an insulating nitride with moments into a metal: in our tests HSE06 opened a gap of over 0.3 eV in 12 of 40 such metals."]}, "run_times": {"this_property": ["r²SCAN single point with electric field gradients, 2 runs (28 atoms, spin-polarised): 46 s (96 k-points) and 50 s (200 k-points) on 16 vCPUs (AMD EPYC).", "r²SCAN single point (28 atoms, 192 k-points, spin-polarised): 81 s on 16 vCPUs (AMD EPYC).", "Together these used 47 vCPU-minutes."]}}